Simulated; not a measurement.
{"formula": "SrCu2SnSe4", "space_group": "I222", "property": "Raman spectrum", "method": {"name": "harmonic modes at Γ, from force constants by displacements in r²SCAN+rVV10, and Born charges and Raman tensors by perturbation theory in r²SCAN, with Placzek's formula for a powder's areas at 532 nm and 300 K, off resonance", "program": "The DFT code, with our own scripts for the modes, their symmetries and their areas", "known_error": "In our tests on 40 insulators, half of 110 measured Raman lines were met within 1.4%, and nine in ten within 7%; none of those crystals had an imaginary mode at Γ."}, "notes": ["Strongest means of largest area. Widths aren't calculated, and a narrow line may stand taller.", "A mode whose frequency is imaginary or zero has no Raman strength.", "Only a few kinds of bond are examined in naming a mode's motion, so it may also stretch others.", "Polar modes are given at their transverse frequencies, with only the Raman area that is scattered within about 15 cm⁻¹ of those. Their longitudinal and oblique waves scatter at other frequencies, and are left out of the lines, the total and the shares.", "A negative frequency is an imaginary one.", "Copper's filled 3d levels lie too high in r²SCAN, which often makes the gap far too narrow, so the electrons' response may be several times too large.", "Stability away from Γ wasn't calculated.", "The values leave out spin–orbit coupling.", "The remaining notes are on the crystal's structure and ground state.", "r²SCAN+rVV10 puts Cu's and Ag's filled d levels too high, so such a compound's gap is typically 0.6 to 1.1 eV too narrow, and can close."], "caution": "Some of these results are doubtful; see the notes after them.", "structure": {"cell": {"a": 6.676, "b": 7.418, "c": 8.048}, "sites": [["Sr", "2a", 0, 0, 0], ["Cu", "4j", 0, 0.5, 0.1625], ["Sn", "2c", 0, 0, 0.5], ["Se", "8k", 0.2273, 0.1907, 0.3167]], "relaxed_in": "r²SCAN+rVV10", "starting_structure": "a calculated one from the Alexandria database"}, "values": {"lines_allowed_by_symmetry": 21, "strongest_line_cm-1": null, "strongest_line_percent_of_area": null, "strongest_line_efficiency_1e-9_per_cm_per_sr": null, "total_efficiency_1e-9_per_cm_per_sr": null, "lines": [{"frequency_cm-1": -35, "symmetry": "B3", "area_percent_of_strongest": null, "kinetic_energy_and_motion": "Cu 93%"}, {"frequency_cm-1": -13, "symmetry": "B2", "area_percent_of_strongest": null, "kinetic_energy_and_motion": "Cu 83%"}, {"frequency_cm-1": 50, "symmetry": "B3", "area_percent_of_strongest": null, "kinetic_energy_and_motion": "Sr 51%, Se 41%"}, {"frequency_cm-1": 51, "symmetry": "B1", "area_percent_of_strongest": null, "kinetic_energy_and_motion": "Cu 79%"}, {"frequency_cm-1": 58, "symmetry": "B2", "area_percent_of_strongest": null, "kinetic_energy_and_motion": "Se 48%, Sr 40%"}, {"frequency_cm-1": 73, "symmetry": "B2", "area_percent_of_strongest": null, "kinetic_energy_and_motion": "Se 45%, Sn 33%, Cu 15%"}, {"frequency_cm-1": 92, "symmetry": "B1", "area_percent_of_strongest": null, "kinetic_energy_and_motion": "Sr 44%, Se 28%, Sn 27%"}, {"frequency_cm-1": 99, "symmetry": "A", "area_percent_of_strongest": null, "kinetic_energy_and_motion": "Cu 86%"}, {"frequency_cm-1": 99, "symmetry": "B3", "area_percent_of_strongest": null, "kinetic_energy_and_motion": "Se 49%, Sn 39%"}, {"frequency_cm-1": 107, "symmetry": "A", "area_percent_of_strongest": null, "kinetic_energy_and_motion": "Se 89%"}, {"frequency_cm-1": 109, "symmetry": "B3", "area_percent_of_strongest": null, "kinetic_energy_and_motion": "Se 64%, Sr 34%"}, {"frequency_cm-1": 117, "symmetry": "B2", "area_percent_of_strongest": null, "kinetic_energy_and_motion": "Se 61%, Sr 39%"}, {"frequency_cm-1": 134, "symmetry": "B1", "area_percent_of_strongest": null, "kinetic_energy_and_motion": "Se 56%, Sr 36%"}, {"frequency_cm-1": 160, "symmetry": "A", "area_percent_of_strongest": null, "kinetic_energy_and_motion": "Se 97%"}, {"frequency_cm-1": 171, "symmetry": "B1", "area_percent_of_strongest": null, "kinetic_energy_and_motion": "Se 99%"}, {"frequency_cm-1": 188, "symmetry": "A", "area_percent_of_strongest": null, "kinetic_energy_and_motion": "Se 100%"}, {"frequency_cm-1": 231, "symmetry": "B2", "area_percent_of_strongest": null, "kinetic_energy_and_motion": "Se 57%, Sn 41%"}, {"frequency_cm-1": 237, "symmetry": "B3", "area_percent_of_strongest": null, "kinetic_energy_and_motion": "Se 59%, Sn 37%"}, {"frequency_cm-1": 239, "symmetry": "B1", "area_percent_of_strongest": null, "kinetic_energy_and_motion": "Se 58%, Sn 41%"}, {"frequency_cm-1": 269, "symmetry": "B2", "area_percent_of_strongest": null, "kinetic_energy_and_motion": "Cu 67%, Se 33%; stretches Cu–Se"}, {"frequency_cm-1": 271, "symmetry": "B3", "area_percent_of_strongest": null, "kinetic_energy_and_motion": "Cu 65%, Se 33%; stretches Cu–Se"}], "optical_modes_by_where_symmetry_allows_them": {"Raman": "4A", "Raman and infrared": "5B1 + 6B2 + 6B3"}, "mean_electronic_permittivity": 8.03}, "ground_state": {"method": "r²SCAN+rVV10", "program": "dft", "energy_above_hull_meV_per_atom": 80, "magnetic_order": "none"}, "notes_on_the_results": {"notes": ["In r²SCAN+rVV10 the least direct gap is only 0.38 eV, under our limit of 0.7 eV, below which a response of third order depends strongly on the gap, and may not be converged. So the lines' areas are unsettled, and nothing that rests on them counts as a value.", "By the unsettled areas, the line of largest area above 50 cm⁻¹, at 188 cm⁻¹ and of symmetry A, has an efficiency of 32227 × 10⁻⁹ per cm and steradian, and 65% of the area of all the transverse lines above 50 cm⁻¹. Together, they have 49495 × 10⁻⁹ per cm and steradian.", "In the vibration at 188 cm⁻¹, with the largest move of an atom taken as 0.1 Å, the first-order changes of length include +0.10 Å for Sn–Se (2.55 Å long) and −0.05 to +0.01 Å for Sr–Se (3.28 to 3.29 Å long).", "With a least direct gap of only 0.38 eV in r²SCAN+rVV10, the Raman strengths are rough, and in our test a gap of 1.2 eV gave ZnO the wrong strongest line. They grow fast as a gap narrows, so any error in the gap shows in them, and a laser of 2.33 eV that is near the real gap, or above it, gives other strengths, by resonance.", "An imaginary frequency means that in r²SCAN+rVV10 the crystal would distort along that vibration. Moving the atoms along the vibration at 35i cm⁻¹ would lower the space group to C2."]}, "run_times": {"this_property": ["r²SCAN+rVV10 finite-difference Γ-point phonons with their ground state, 2 runs (8 atoms): 6.3 min (192 k-points) and 7.8 min (9×9×9 k-mesh) on 16 vCPUs (Intel Xeon).", "r²SCAN DFPT permittivity and Born charges with their ground state (8 atoms, 192 k-points, further k-points of its own for the field's response): 73 s on 16 vCPUs (Intel Xeon).", "r²SCAN DFPT Raman tensors and χ⁽²⁾ with their ground state (8 atoms, 4×4×4 k-mesh, 7×7×7 k-mesh for the density and further k-points of its own for the field's response): 6.1 min on 16 vCPUs (Intel Xeon).", "Together these used 5.7 vCPU-hours."]}}